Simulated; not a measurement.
{"formula": "Ba2AgZn2Al", "space_group": "Ibam", "property": "relaxed structure and formation energy", "method": {"name": "r²SCAN", "program": "dft", "known_error": "On layered and molecular crystals in our tests, it missed measured formation enthalpies by 0.09 eV per atom on average, and without dispersion forces made volumes 4% too large. Its competing phases and elements may have used any of our builds. Put on one zero, their energies agreed within 0.13 meV per atom in nine of ten, but about one magnetic run in fifty ended in another state."}, "notes": ["A learned potential took the relaxation's first steps, and DFT finished it. No distortion of lower symmetry was looked for, except any that an order of spins or orbitals brings, so the crystal may be unstable against one.", "The hull is built from a list of measured and predicted phases of these elements, in the same method. Most of those were relaxed by a learned potential and then loosely by DFT, which in a few left the potential's cell as it was.", "In our tests the cohesive energies of 22 transition metals missed by 0.4 eV per atom on average, and a compound carries its elements' errors in proportion.", "The states at the Fermi level are averaged over about 0.1 eV.", "The formation energy is relative to bcc Ba, fcc Ag, hcp Zn and fcc Al.", "Our list of phases has no other structure of this formula, so none was compared."], "values": {"formation_energy_eV_per_atom": -0.218, "energy_above_hull_meV_per_atom": 58, "cohesive_energy_eV_per_atom": 2.46, "band_gap_eV": 0.0, "states_at_fermi_level_per_eV_per_atom": 0.59, "unenhanced_sommerfeld_coefficient_mJ_per_K2_per_mol_of_atoms": 1.39, "density_g_per_cm3": 5.19, "volume_Å3_per_atom": 28.84, "magnetic_order": "none", "dimensions_of_bonding": 2, "is_polar": false, "nearest_neighbours_Å": {"Zn–Al": 2.64, "Ag–Zn": 2.75, "Ba–Zn": 3.34}, "neighbours": {"Ba": "4 Zn (1 at 3.34, 2 at 3.43 and 1 at 3.47 Å), 2 Ag at 3.49 Å and 2 Al at 3.52 Å", "Ag": "4 Zn at 2.75 Å, 2 Al at 3.18 Å, 2 Ag at 3.21 Å and 4 Ba at 3.49 Å [distorted cuboctahedron]", "Zn": "2 Al at 2.64 Å, 2 Ag at 2.75 Å and 4 Ba (1 at 3.34, 2 at 3.43 and 1 at 3.47 Å)", "Al": "4 Zn at 2.64 Å, 2 Ag at 3.18 Å, 2 Al at 3.21 Å and 4 Ba at 3.52 Å [distorted cuboctahedron]"}, "lowest_mixture_of_other_formulas": [{"formula": "Ba2Zn9Al", "space_group": "C2", "share_of_atoms": 0.444, "formation_energy_eV_per_atom": -0.272, "structure_is_from": "our own calculations"}, {"formula": "BaAg", "space_group": "Pnma", "share_of_atoms": 0.333, "formation_energy_eV_per_atom": -0.267, "structure_is_from": "the Materials Project"}, {"formula": "Ba7Al10", "space_group": "R-3m", "share_of_atoms": 0.189, "formation_energy_eV_per_atom": -0.299, "structure_is_from": "the Materials Project"}, {"formula": "Ba4Al5", "space_group": "P6_3/mmc", "share_of_atoms": 0.033, "formation_energy_eV_per_atom": -0.292, "structure_is_from": "the Materials Project"}], "energy_above_that_mixture_meV_per_atom": 58}, "structure": {"cell": {"a": 6.357, "b": 16.965, "c": 6.417}, "sites": [["Ba", "8j", 0.2458, 0.1579, 0], ["Ag", "4a", 0, 0, 0.25], ["Zn", "8j", 0.2346, 0.4135, 0], ["Al", "4b", 0.5, 0, 0.25]], "relaxed_in": "r²SCAN", "before_relaxation": {"source": "a calculated one from the Alexandria database", "space_group": "Ibam", "cell": {"a": 6.412, "b": 16.937, "c": 6.469}, "sites": [["Ba", "8j", 0.2445, 0.1595, 0], ["Ag", "4a", 0, 0, 0.25], ["Zn", "8j", 0.2323, 0.4104, 0], ["Al", "4b", 0.5, 0, 0.25]]}}, "notes_on_the_results": {"notes": ["The strongest bonds, judged by their lengths, form layers, and the shortest contact between those is Ba–Zn at 4.34 Å.", "No lower state came from starting with parallel spins."]}, "run_times": {"relaxation_and_ground_state": ["The learned potential PET-MAD, first guess at the structure, which DFT may not use (12 atoms): 9 s on 4 vCPUs (AMD EPYC).", "r²SCAN single point, 2 runs (12 atoms): 13 s (120 k-points, light settings) and 22 s (32 k-points, spin-polarised) on 4 vCPUs (AMD EPYC).", "r²SCAN single point, 3 runs (12 atoms): from 8 s to 14 s (both of those: 120 k-points, spin-polarised, light settings) on 16 vCPUs (AMD EPYC), summing to 32 s.", "r²SCAN relaxation, 2 runs (12 atoms, 5 steps): 13 s (120 k-points) and 17 s (256 k-points) on 16 vCPUs (AMD EPYC).", "r²SCAN single point with band energies (12 atoms, 144 k-points, bands at 143 k-points): 19 s on 16 vCPUs (AMD EPYC).", "Together these used 25 vCPU-minutes."]}}